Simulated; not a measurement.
{"formula": "TiBr4", "space_group": "Pa-3", "property": "relaxed structure and ground state", "method": {"name": "rev-vdW-DF2", "program": "VASP 6.6.1", "in_general": "The crystal is relaxed with density functional theory in VASP, a plane-wave PAW code, using rev-vdW-DF2, a nonlocal van der Waals functional, with spin. DFT starts from a learned potential's guess (PET-MAD or PET-OMat) where that lies near the starting structure, and from the starting structure too where the guess goes far. A few collinear magnetic orders are tried wherever a moment survives, and the relaxation keeps the starting symmetry unless such an order lowers it. All this is at 0 K, for perfectly ordered crystals, without zero-point energy, spin–orbit coupling or a Hubbard U. VASP gives the energies, forces and stresses, and our own optimiser moves the atoms and the cell, with the stress corrected for the finite cutoff."}, "structure": {"cell": {"a": 11.137}, "sites": [["Ti", "8c", 0.1287, 0.1287, 0.1287], ["Br", "8c", 0.2494, 0.2494, 0.2494], ["Br", "24d", 0.0057, 0.2493, 0.0098]], "relaxed_in": "rev-vdW-DF2", "starting_structure": "a measured one from the Crystallography Open Database", "before_relaxation": {"space_group": "Pa-3", "cell": {"a": 11.258}, "sites": [["Ti", "8c", 0.1311, 0.1311, 0.1311], ["Br", "8c", 0.248, 0.248, 0.248], ["Br", "24d", 0.0094, 0.2482, 0.0165]]}}, "values": {"volume_Å3_per_atom": 34.53, "density_g_per_cm3": 3.53, "formation_energy_eV_per_atom": -1.188, "band_gap_eV": 2.6, "least_direct_gap_eV": 2.6, "magnetic_order": "none"}, "measured": ["Measured at an unlisted temperature: a = 11.258 Å (Zhurnal Neorganicheskoi Khimii 35, 882, 1990; COD 1535632). The relaxed volume is 3.2% smaller. In the measured cell, the relaxed fractional coordinates put every atom within 0.09 Å of its measured place."], "notes_on_the_results": {"notes": ["Relaxed TiBr₄: space group Pa-3, 40 atoms in the primitive cell, 34.53 Å³ per atom, 3.53 g/cm³", "Neighbours: Ti has 4 Br at 2.33 Å [TiBr₄ tetrahedron]. Br1 has 1 Ti at 2.33 Å. Br2 has 1 Ti at 2.33 Å.", "The strongest bonds, judged by their lengths, form separate TiBr₄ groups, and the shortest contact between those is Br–Br at 3.92 Å.", "Formation energy: −1.188 eV per atom, from ω-Ti (space group P6/mmm; rev-vdW-DF2 puts this form 11 meV per atom lower than hcp Ti) and solid Br₂ (space group Cmce).", "Magnetism: no moments survive from a start with parallel spins.", "Band gap (rev-vdW-DF2): 2.60 eV, direct, at Γ."]}, "run_times": {"this_calculation": ["The learned potential PET-MAD, first guess at the structure, which DFT may not use (40 atoms): 17 s on 4 vCPUs (AMD EPYC).", "VASP, rev-vdW-DF2 single point (40 atoms, 4 k-points, spin-polarised, light settings): 3.6 min on 32 vCPUs (AMD EPYC).", "The learned potential PET-OMat, finite-difference Hessian to precondition DFT's relaxation, 2 runs (40 atoms): 10 to 16 s each on 4 vCPUs (AMD EPYC).", "VASP, rev-vdW-DF2 relaxation, 2 runs (40 atoms): 9.7 min (3×3×3 k-mesh, 3 steps) and 15 min (4 k-points, 5 steps) on 32 vCPUs (AMD EPYC).", "VASP, rev-vdW-DF2 single point with band energies (40 atoms, 2×2×2 k-mesh, bands at 20 k-points): 13 min on 32 vCPUs (AMD EPYC).", "Together these used 22 vCPU-hours."]}}